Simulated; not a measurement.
{"formula": "C3H3NOS2", "space_group": "P2_1/c", "property": "Bader charges", "method": {"name": "r²SCAN+rVV10, with Bader's analysis of the density", "program": "our DFT code", "known_error": "In our tests on over 100 crystals, our DFT code's and VASP's mean charges of an element differed by 0.01 e in the median, and by about 0.3 e at most, in perchlorates, where our DFT code's match a calculation with all the electrons."}, "notes": ["Sites are numbered by element in the order of the structure's list, and are given only where an element's atoms differ by 0.05 e or more.", "A Bader charge is not an oxidation state: in a salt it's usually smaller, and in an alloy it also counts how the atoms share the space.", "Our own script averages the atoms' charges, and gives any maximum of the density on a bond between two like atoms of a non-metal or metalloid to those atoms.", "The remaining notes are on the crystal's structure and ground state.", "In a crystal of molecules, the gap in r²SCAN+rVV10 was typically 35 to 45% narrower than by G₀W₀ in our tests."], "structure": {"cell": {"a": 7.147, "b": 7.484, "c": 10.767, "beta": 117.21}, "sites": [["C", "4e", 0.0051, 0.1247, 0.3646], ["C", "4e", 0.2293, 0.6625, 0.6281], ["C", "4e", 0.384, 0.7087, 0.2304], ["H", "4e", 0.0978, 0.1405, 0.9849], ["H", "4e", 0.4825, 0.7245, 0.8294], ["H", "4e", 0.486, 0.6556, 0.1884], ["O", "4e", 0.2783, 0.5256, 0.5885], ["N", "4e", 0.0262, 0.7187, 0.5828], ["S", "4e", 0.2316, 0.5325, 0.2548], ["S", "4e", 0.2381, 0.0345, 0.4096]], "relaxed_in": "r²SCAN+rVV10", "starting_structure": "a measured one from the Crystallography Open Database"}, "values": {"mean_charges_e": {"C": 0.46, "H": 0.27, "O": -1.23, "N": -1.34, "S": 0.2}, "charges_of_unlike_sites_e": {"C1": -0.02, "C2": 1.54, "C3": -0.14, "H1": 0.54, "H2": 0.13, "H3": 0.13, "S1": 0.27, "S2": 0.12}, "mean_basin_volumes_Å3": {"C": 7.9, "H": 4.6, "O": 17.7, "N": 13.8, "S": 28.4}}, "ground_state": {"method": "r²SCAN+rVV10", "program": "our DFT code", "energy_above_hull_meV_per_atom": 171, "magnetic_order": "none"}, "run_times": {"this_property": ["Our DFT code, r²SCAN+rVV10 single point with Bader charges (40 atoms, 72 k-points): 26 s on 16 vCPUs (AMD EPYC)."]}}